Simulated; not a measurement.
{"formula": "RuSb2", "space_group": "Pnnm", "property": "point defect", "of": {"defect": "Ru vacancy"}, "method": {"name": "HSE06 supercell at one k-point, with the atoms held where r²SCAN left them after a search in PBEsol, and corrected for its size", "program": "VASP 6.6.1, with our DFT code for the band gap and the permittivities, and pydefect 0.10.1 for the correction", "known_error": "This sort of defect wasn't checked systematically, but donors' levels deeper than 0.1 eV were 0.3 eV from measured ones on average, and anion vacancies' 0.5 eV."}, "notes": ["Charges from +4 to −4 were calculated, in a supercell of 48 atoms whose images lie 11.1 Å apart. There, at one mean-value k-point, away from Γ, VASP relaxed 23 defect structures with PBEsol, and then, with r²SCAN, the best at each charge that the defect held. A relaxation stops, often at its first step in the second functional, once it is predicted to gain under 4 meV more in the first or 8 meV in the second, and that gain is counted. One that runs out of steps may have up to 50 meV left. The size correction (after Kumagai and Oba) uses a static permittivity of 31 to 36 by axis."], "caution": "Some of these results are doubtful; see the notes after them.", "structure": {"cell": {"a": 5.979, "b": 6.714, "c": 3.214}, "sites": [["Ru", "2a", 0, 0, 0], ["Sb", "4g", 0.1825, 0.3588, 0]], "relaxed_in": "r²SCAN", "starting_structure": "a measured one from the Crystallography Open Database"}, "values": {"host_band_gap_eV": 0.49, "stable_charges": [0], "further_charges_may_be_stable": true, "transition_levels": []}, "ground_state": {"method": "r²SCAN", "program": "our DFT code", "energy_above_hull_meV_per_atom": 0, "magnetic_order": "none"}, "notes_on_the_results": {"notes": ["VASP then ran HSE06 on three of the defect's structures and on the perfect cell, with the atoms held. Those are the states that were stable in r²SCAN or might become so, and the hybrid hasn't tested any other charge. The valence-band top is the perfect cell's highest level, moved by r²SCAN's step from its k-point to the true top, and the gap of 0.5 eV is HSE06's by our DFT code. These values leave out spin–orbit coupling, which widens the ground state's gap by 0.03 eV.", "The defect is neutral at every Fermi level, with no level found in the gap. No positive state was found to be stable in the gap (though the crossing (+1/0) lies only 0.07 eV inside the valence band). No negative state was found to be stable in the gap (though the crossing (0/−1) lies only 0.08 eV inside the conduction band).", "Counting from the valence-band top, the study from r²SCAN's energies, in the same gap, has no level in the gap.", "At a charge of 0, its 6 nearest Sb (at first 2.66 Å away) move about 0.05 Å inwards, and its 2 nearest Ru (at first 3.21 Å away) move about 0.05 Å outwards.", "The study in r²SCAN has these doubts, which the hybrid hasn't tested. Two or more of the vacancy's holes can bond the anions around it in many ways, and the search began from few of those. In our tests on cations' vacancies a wider one lowered some states by over 1 eV, and changed the stable charges of 25 of 38, mostly by adding a positive one low in the gap. So at the charges that hold that many holes the energy may be too high, and a stable charge or a level may be missing or wrong.", "The remaining notes are on the crystal's structure and ground state.", "In r²SCAN, a gap as narrow as this crystal's is often half the real one, or less."]}, "run_times": {"this_property": ["Our DFT code, r²SCAN single point (6 atoms, 72 k-points): 6 s on 4 vCPUs (AMD EPYC).", "Our DFT code, HSE06 single point with band energies, 3 runs (6 atoms, 108 k-points): from 66 s (bands at 7 k-points) to 93 s (bands at 9 k-points) on 16 vCPUs (AMD EPYC), summing to 4.0 min.", "Our DFT code, r²SCAN single point with band energies (6 atoms, 225 k-points, bands at 4 k-points): 10 s on 4 vCPUs (AMD EPYC).", "Our DFT code, r²SCAN DFPT Γ-point phonons, permittivity and Born charges with their ground state (6 atoms, 300 k-points, further k-points of its own for the field's response): 67 s on 16 vCPUs (AMD EPYC).", "pydefect, finite-size charge corrections, 28 runs: 1 to 3 s each on 4 vCPUs, summing to 63 s.", "Its runs, timed or not, include those on the perfect crystal, and the semilocal search for the defect's structures."]}}